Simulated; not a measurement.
{"formula": "YScB4", "space_group": "P6/mmm", "property": "electric field gradients and quadrupole couplings", "method": {"name": "r²SCAN", "program": "dft", "known_error": "In our tests on 74 crystals, 83 quadrupole couplings of various elements lay typically 10% from the measured ones, and within 25% four times in five, though small ones can be far off."}, "notes": ["The gradients are for atoms at rest. Vzz is the tensor's principal value of largest size. A coupling is the size of eQVzz/h, for the isotope's tabulated quadrupole moment Q (Stone, IAEA, INDC(NDS)-0833, 2021)."], "caution": "Some of these results are doubtful; see the notes after them.", "structure": {"cell": {"a": 3.214, "c": 7.415}, "sites": [["Y", "1a", 0, 0, 0], ["Sc", "1b", 0, 0, 0.5], ["B", "4h", "1/3", "2/3", 0.2655]], "relaxed_in": "r²SCAN", "starting_structure": "a calculated one from the Open Quantum Materials Database"}, "values": {"sites": {"Y": {"Vzz_1e21_V_per_m2": -1.56, "asymmetry": 0.0}, "Sc": {"Vzz_1e21_V_per_m2": 1.04, "asymmetry": 0.0, "isotope": "45Sc", "quadrupole_coupling_size_MHz": 5.52, "highest_NQR_line_MHz": 1.18}, "B": {"Vzz_1e21_V_per_m2": 0.45, "asymmetry": 0.0, "Vzz_axis": "along c", "isotope": "11B", "quadrupole_coupling_size_MHz": 0.438, "highest_NQR_line_MHz": 0.219}}}, "ground_state": {"method": "r²SCAN", "program": "dft", "energy_above_hull_meV_per_atom": 14, "magnetic_order": "none"}, "notes_on_the_results": {"notes": ["By Löwdin's projections, B's p orbital along the axis of Vzz holds 0.89 electrons, and the two across it 0.86 each on average. These counts move charge from anions to cations, so they compare only between sites with like neighbours, and to about 0.03 electron. In our tests an imbalance of under 0.2 electron followed the gradient poorly.", "At Y and Sc, a coarser mesh of k-points may change the gradient by up to a quarter, or by 0.04 × 10²¹ V/m² where it is small."]}, "run_times": {"this_property": ["r²SCAN single point with electric field gradients, 2 runs (6 atoms): 10 s (3,600 k-points) and 15 s (6,875 k-points) on 4 vCPUs (AMD EPYC).", "r²SCAN single point (6 atoms, 1,575 k-points): 6 s on 4 vCPUs (AMD EPYC).", "Together these used 2.1 vCPU-minutes."]}}